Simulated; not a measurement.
{"formula": "Mg2GeSiN4", "space_group": "Pmn2_1", "property": "point defect", "of": {"defect": "C on N's site", "site": ["N", "4b", 0.2395, 0.8121, 0.0858]}, "method": {"name": "r²SCAN supercell at one k-point, searched from several starting structures in PBEsol, corrected for its size, and set against HSE06's band edges", "program": "VASP 6.6.1, with our DFT code for the band edges and the permittivity, and pydefect 0.10.1 for the correction", "known_error": "Twenty-four acceptors' levels were 0.26 eV from measured ones on average, and mostly too deep; formation energies were 0.5 eV off for Schottky and Frenkel pairs, nearly all in halides, and a like calculation of neutral oxygen vacancies was 0.8 eV off."}, "notes": ["The remaining notes are on the crystal's structure and ground state.", "The gap in r²SCAN is typically 20 to 30% too narrow, by our tests."], "caution": "Some of these results are doubtful; see the notes after them.", "structure": {"cell": {"a": 6.137, "b": 5.701, "c": 5.083}, "sites": [["Mg", "4b", 0.2497, 0.1688, 0], ["Ge", "2a", 0, 0.3494, 0.4904], ["Si", "2a", 0, 0.657, 0.99], ["N", "2a", 0, 0.377, 0.1261], ["N", "2a", 0, 0.6393, 0.6487], ["N", "4b", 0.2395, 0.8121, 0.0858]], "relaxed_in": "r²SCAN", "starting_structure": "a calculated one from the Alexandria database"}, "values": {"host_band_gap_eV": 3.97, "stable_charges": [0, -1], "further_charges_may_be_stable": true, "transition_levels": [{"charges": "0/-1", "above_valence_band_eV": 1.85, "below_conduction_band_eV": 2.12}], "formation_energy_with_fermi_level_at_valence_band_top_eV": {"0": 2.79, "-1": 4.65}, "formation_energy_with_fermi_level_in_mid_gap_eV": 2.66, "growth_for_these_energies": {"favours_the_defect": "most", "chemical_potentials_from_elements_at_0_K_eV": {"C": -0.08, "N": -1.05}, "in_equilibrium_with": ["the phases into which the crystal would decompose, in its place", "elemental Ge", "solid MgGeN₂ from the Materials Project", "solid Mg₃N₂ from the Materials Project", "solid MgCN₂ from the Materials Project"]}, "unpaired_electrons": {"0": 1, "-1": 0}, "capture_of_a_carrier": {"charge_before": 0, "captures": "electron", "zero_phonon_line_eV": 2.12, "relaxation_energy_eV": 0.64, "mean_phonon_energy_meV": 74, "huang_rhys_factor": 8.7, "classical_barrier_to_nonradiative_capture_eV": 0.85, "emission_peak_if_radiative_eV": 1.47, "emission_width_at_300_K_eV": 0.54}}, "ground_state": {"method": "r²SCAN", "program": "our DFT code", "energy_above_hull_meV_per_atom": 55, "magnetic_order": "none"}, "notes_on_the_results": {"notes": ["Charges from +1 to −1 were calculated, in a supercell of 64 atoms whose images lie 9.8 Å apart. There, at one mean-value k-point, away from Γ, VASP relaxed eleven defect structures with PBEsol, and then, with r²SCAN, the best at each charge that the defect held. A relaxation stops, often at its first step in the second functional, once it is predicted to gain under 4 meV more in the first or 8 meV in the second, and that gain is counted. One that runs out of steps may have up to 50 meV left. The size correction (after Kumagai and Oba) uses a static permittivity of 7.2 to 9.1 by axis. Of three sites it is on the one that is lowest at a charge of −1, by 0.52 and 0.61 eV in PBEsol. Its other charges were started only there, and on another site its levels may differ.", "Aligned by the mean electrostatic potential, HSE06's valence-band top lies 0.70 eV below r²SCAN's, and its conduction-band bottom 0.18 eV above r²SCAN's, whose gap is 3.09 eV with the supercell's settings. Unless it is said below, a deep level stays put while those edges move, so its depth changes by that edge's shift.", "At a charge of −1, it has 1 Si at 1.81 Å, 1 Ge at 1.89 Å and 2 Mg at 2.08 to 2.12 Å, where N had 1 Si at 1.78 Å, 1 Ge at 1.91 Å and 2 Mg at 2.08 to 2.11 Å. At a charge of 0, with one unpaired electron and 60% of the atoms' spin on one C, it has 1 Si at 1.85 Å, 1 Ge at 1.94 Å and 2 Mg at 2.13 to 2.22 Å, where N had 1 Si at 1.78 Å, 1 Ge at 1.91 Å and 2 Mg at 2.08 to 2.11 Å. At a charge of +1, it has 1 Si at 1.85 Å, 1 Ge at 1.96 Å and 2 Mg at 2.15 to 2.35 Å, where N had 1 Si at 1.78 Å, 1 Ge at 1.91 Å and 2 Mg at 2.08 to 2.11 Å.", "These energies put the crystal 55 meV per atom above its competing phases of other formulas, so it is taken as level with them, which narrows the chemical potentials' range or fixes them.", "At a charge of 0 the defect can capture an electron from the conduction-band bottom, which frees 2.12 eV. The atoms then move, by 1.2 amu^½ Å in mass-weighted distance, and give 0.64 eV to phonons, so the emission peaks at 1.47 eV. Of that relaxation, 0.24 eV is the correction for the cell's size, mostly for the ions' polarisation beyond it. The motion and its forces are only those within the cell. By the forces that set off that motion, the phonons' mean energy is 74 meV, and so the Huang–Rhys factor is 8.7. That makes the band 0.51 eV wide at half its height in the cold, and 0.54 eV at 300 K. The two states' parabolas cross 0.85 eV up, which is the classical barrier to capture without light. Any error in HSE06's gap passes into these energies. Stiff modes rule the phonons' mean energy, so the Huang–Rhys factor is a lower bound. In our tests in GaN, this method's emission peaks were 0.15 to 0.9 eV too low.", "At a charge of +1, but for the move of the valence-band top to HSE06's, holes are bound hardly more deeply than in the perfect crystal, if at all, and may lie on the host. So that charge isn't counted. Whether a charge more positive than 0 is stable isn't known, since that turns on an energy that this method can't give.", "These numbers aren't settled, and are only for information. With the Fermi level at the valence-band top, the formation energy came out at 2.62 eV at a charge of +1. Counted from the valence-band top, the runs put the level (+1/0) at 0.17 eV.", "N₂ is taken as no richer than at 1000 K and 1 bar, and all else is at 0 K. No growth is in equilibrium with so unstable a crystal. Its own atoms' chemical potentials are on average 0.05 eV higher than those that are used, and one element's may be many times that, which would shift the formation energies, but not the levels.", "Only the nearest neighbours are listed, so longer bonds may be left out. HSE06 often makes so wide a gap too narrow, by a few tenths of an eV or, in the widest, by over 2 eV, so levels may lie further from one edge or both than is given, and one just inside the true gap may be missed. The edges' error also passes into the formation energies of charged states, and of those with a shallow or localised carrier."]}, "run_times": {"this_property": ["Our DFT code, r²SCAN single point (16 atoms, 54 k-points): 10 s on 4 vCPUs (Intel Xeon 6975P-C).", "Our DFT code, HSE06 single point (16 atoms, 36 k-points): 36 s on 16 vCPUs (Intel Xeon).", "Our DFT code, r²SCAN single point with band energies (16 atoms, 108 k-points, bands at 4 k-points): 10 s on 4 vCPUs (AMD EPYC 9R45).", "Our DFT code, r²SCAN DFPT Γ-point phonons, permittivity and Born charges with their ground state (16 atoms, 54 k-points, further k-points of its own for the field's response): 78 s on 4 vCPUs (AMD EPYC 9R45).", "pydefect, finite-size charge corrections, 13 runs: 2 to 3 s each on 4 vCPUs (AMD EPYC), summing to 33 s.", "Its runs, timed or not, include those on the perfect crystal, and any on an element, but not those behind its hull of competing phases."]}}